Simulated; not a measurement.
{"formula": "Ba3Pd4In2", "space_group": "C2/m", "property": "orbital make-up of the electronic states", "method": {"name": "r²SCAN, with Löwdin's projections of the states", "program": "our DFT code", "known_error": "In our tests on 61 crystals, our DFT code and VASP agreed within 0.05 eV on a centre and 1 point on a share nine times in ten, but another choice of orbitals often changes a share by 10 to 60% of itself, and typically moves a centre by 0.1 eV, or by 0.3 for an early metal's d and 0.7 for a metal's p."}, "notes": ["Our DFT code projects the states on free atoms' orbitals, made orthogonal by Löwdin's method, and our own script averages over energy, so counts and shares are approximate.", "A shell's centre is the mean energy of the middle 80% of its filled states, over all its element's atoms, and its marks are the means around their 10% and 90% points. Its count includes its share of the bonds, so a formally empty shell has one too.", "Energies are from the Fermi level, and states are counted down to −12 eV, or −17 for Ba 5p, In 5s and In 5p. A shell may have gaps between its marks, so its centre is a mean and needn't be a level. Weight in a distant band can pull a mark far out, and the centre too.", "Densities of states are of both spins, and are converged to about 5%, except beside narrow peaks and in dips. Those at the Fermi level are averaged over about 0.1 eV, so beside a steep edge they take in its tail.", "The rest of the states lies in shells that aren't named, such as most elements' outer s, or in no orbital, as between the atoms. Most metals' empty p shells aren't projected on, so their neighbours' counts and shares take in part of that weight.", "The empty d shell of Ba is projected on for the shares, and not for the counts.", "The d shell of Ba is wide enough to take in part of the neighbours' states, so its weight at the Fermi level can be too high.", "These states are calculated without spin–orbit coupling, which would split Ba 5p and In 5p."], "values": {"filled_shells": {"Ba 5p": {"electrons_per_atom": 6.0, "centre_eV": -13.97, "lower_mark_eV": -14.2, "upper_mark_eV": -13.7}, "Pd 4d": {"electrons_per_atom": 9.5, "centre_eV": -2.76, "lower_mark_eV": -3.8, "upper_mark_eV": -1.9}, "In 5s": {"electrons_per_atom": 1.4, "centre_eV": -5.63, "lower_mark_eV": -6.9, "upper_mark_eV": -1.4}, "In 5p": {"electrons_per_atom": 2.4, "centre_eV": -2.19, "lower_mark_eV": -5.2, "upper_mark_eV": -0.3}}, "states_at_the_fermi_level_per_eV_per_atom": 0.47, "mean_states_per_eV_per_atom_in_ranges_from_the_fermi_level": {"−1.5 to 0 eV": 0.43, "−0.3 to 0 eV": 0.46, "0 to 0.3 eV": 0.59, "0 to 1.5 eV": 0.63}, "shares_at_the_fermi_level_percent": {"Ba 5d": 34, "In 5p": 32, "Pd 4d": 16, "In 5s": 2, "the rest": 16}, "states_at_the_fermi_level_per_eV_per_atom_of_its_element": {"Ba 5d": 0.47, "Pd 4d": 0.17, "In 5s": 0.051, "In 5p": 0.67}}, "structure": {"cell": {"a": 11.615, "b": 4.677, "c": 9.226, "beta": 100.28}, "sites": [["Ba", "2a", 0, 0, 0], ["Ba", "4i", 0.3758, 0, 0.6142], ["Pd", "4i", 0.0856, 0, 0.6424], ["Pd", "4i", 0.2626, 0, 0.9135], ["In", "4i", 0.3199, 0, 0.2135]], "relaxed_in": "r²SCAN", "starting_structure": "a calculated one from the Alexandria database"}, "ground_state": {"method": "r²SCAN", "program": "our DFT code", "energy_above_hull_meV_per_atom": 12, "magnetic_order": "none"}, "notes_on_the_results": {"notes": ["Within 1.5 eV of the Fermi level the density of states, per eV and atom and averaged over about 0.1 eV, is highest (0.80) at +1.20 eV. Within 1.5 eV of the Fermi level it is lowest (0.32) at −1.35 eV."]}, "run_times": {"this_property": ["Our DFT code, r²SCAN single point with density of states, 2 runs (9 atoms, 256 k-points, 1,800-point k-mesh for the density of states): 49 to 80 s each on 16 vCPUs (AMD EPYC).", "Of these, the runs added for the analysis of the shells (methods run: r²SCAN) used 13 vCPU-minutes.", "Of these, the runs added for the analysis of the Fermi level (methods run: r²SCAN) used 21 vCPU-minutes.", "A calculation may also rest on runs that weren't added for it."]}}